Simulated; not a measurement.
{"formula": "Ba4Te3S", "space_group": "P2/c", "property": "effective masses", "method": {"name": "r²SCAN+rVV10 without spin–orbit coupling or phonons, as the bare bands' conductivity masses, averaged over each edge's carriers at 300 K", "program": "The DFT code and BoltzTraP2 26.3.1", "known_error": "In our tests against HSE06 with spin–orbit coupling, r²SCAN's mean masses were 8% off for the electrons of 12 semiconductors and 13% off for the holes of nine, which were mostly too light."}, "notes": ["A carrier's mass is the harmonic mean over directions.", "The distance to the next band is the least at one k-point, among the states within 0.1 eV of the edge.", "Spin–orbit coupling on its heavy atoms can change the masses markedly.", "The remaining notes are on the crystal's structure and ground state.", "The gap in r²SCAN+rVV10 is typically 20 to 30% too narrow, by our tests.", "With spin–orbit coupling a gap in r²SCAN+rVV10 is usually too narrow, so it needn't be nearer the real one than the gap without."], "structure": {"cell": {"a": 8.417, "b": 9.72, "c": 8.393, "beta": 109.52}, "sites": [["Ba", "4g", 0.2559, 0.1351, 0.0108], ["Ba", "4g", 0.2681, 0.3842, 0.4962], ["Te", "2e", 0, 0.1259, 0.25], ["Te", "2e", 0, 0.6237, 0.25], ["Te", "2f", 0.5, 0.8735, 0.25], ["S", "2f", 0.5, 0.3789, 0.25]], "relaxed_in": "r²SCAN+rVV10", "starting_structure": "a calculated one from the Alexandria database"}, "values": {"electron_mass_mₑ": 0.41, "electron_masses_by_direction_mₑ": {"at 4° from [101]": 0.39, "along b": 0.4, "at 4° from [10−1]": 0.43}, "electron_density_of_states_mass_mₑ": 0.88, "effective_density_of_conduction_states_at_300_K_per_cm3": 2.1e+19, "conduction_bottom_at": "Γ", "distance_to_the_next_conduction_band_eV": 0.0, "hole_mass_mₑ": 0.8, "hole_masses_by_direction_mₑ": {"at 9° from [10−1]": 0.57, "at 9° from [101]": 0.98, "along b": 1.1}, "hole_density_of_states_mass_mₑ": 0.99, "effective_density_of_valence_states_at_300_K_per_cm3": 2.5e+19, "valence_top_at": "Γ", "distance_to_the_next_valence_band_eV": 0.0}, "ground_state": {"method": "r²SCAN+rVV10", "program": "dft", "energy_above_hull_meV_per_atom": 31, "magnetic_order": "none"}, "run_times": {"this_property": ["r²SCAN+rVV10 single point with band energies, 6 runs (16 atoms, 16 k-points): from 14 s (bands at 32 k-points) to 55 s (bands at 320 k-points) on 16 vCPUs (AMD EPYC), summing to 3.9 min.", "BoltzTraP2, band interpolation and Boltzmann transport (16 atoms, 11 bands, 736 irreducible k-points): 19 s on 4 vCPUs (Intel Xeon).", "Together these used 63 vCPU-minutes."]}}